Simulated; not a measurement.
{"formula": "Sc4AsS2", "space_group": "Cmcm", "property": "surface energy and work function", "of": {"face": "(0 0 1)", "termination": "half a plane of ScAs, with Sc at 1.56 Å beneath it as cut"}, "method": {"name": "r²SCAN on a slab", "program": "dft", "known_error": "In our r²SCAN tests, work functions were 0.2 eV too low on average and up to 0.7 (37 faces of 16 crystals), and five elements' mean surface energies within 21% of measurement; compounds' are untested."}, "notes": ["The surface stress is rough: in our test on one face of a metal, it went from 0.8 to 1.9 N/m with the mesh and the thickness.", "The cut leaves half of one plane on each side, and a face that ends in a whole plane can have very different values.", "The cut breaks 22.6 Sc–Sc (3.12 to 3.62 Å), 13.6 Sc–As (2.83 to 3.30 Å) and 4.5 Sc–S (2.48 Å) bonds per nm², for the two new faces together.", "The slab is bare and stoichiometric. A learned potential (PET-OMat) chose its cut and starting positions, from which r²SCAN relaxed it, with its middle held. A reconstruction may have been missed, and no other thickness was tried."], "structure": {"cell": {"a": 3.698, "b": 11.968, "c": 12.138}, "sites": [["Sc", "4a", 0, 0, 0], ["Sc", "4c", 0, 0.4445, 0.25], ["Sc", "8f", 0, 0.2705, 0.6216], ["As", "4c", 0, 0.1074, 0.25], ["S", "8f", 0, 0.3648, 0.0612]], "relaxed_in": "r²SCAN", "starting_structure": "a calculated one from the Open Quantum Materials Database", "slab": {"atoms": 28, "thickness_A": 12.1, "surface_cell": {"a": 3.7, "b": 11.97, "gamma": 90.0}}}, "values": {"surface_energy_J_per_m2": 1.11, "work_function_eV": 3.37, "tensile_surface_stress_averaged_over_directions_N_per_m": 0.5, "outer_atoms_move_out_from_slab_middle_A": {"Sc": -0.06, "As": -0.38}}, "ground_state": {"method": "r²SCAN", "program": "dft", "energy_above_hull_meV_per_atom": 11, "magnetic_order": "none"}, "notes_on_the_results": {"notes": ["Another cut of this face gives 1.22 J/m², as the mean of its two sides."]}, "run_times": {"this_property": ["The learned potential PET-OMat, first guess at the structure, which DFT may not use (14 atoms): 9 s on 4 vCPUs (AMD EPYC).", "The learned potential PET-OMat, screening and relaxations of candidate slabs, 3 runs (at most 112 atoms): from 37 s (1 face) to 8.7 min (14 faces) on 16 vCPUs, summing to 10 min.", "r²SCAN relaxation in a fixed cell (56 atoms, 15 k-points, cell with vacuum, 5 steps): 51 s on 16 vCPUs (AMD EPYC).", "r²SCAN relaxation in a fixed cell (28 atoms, 40 k-points, cell with vacuum, 5 steps): 6 s on one H100 GPU.", "r²SCAN single point, 4 runs: from 1.9 min (14 atoms, 840 k-points) to 4.5 min (28 atoms, 75 k-points, cell with vacuum) on 4 vCPUs, summing to 12 min.", "r²SCAN relaxation in a fixed cell, 2 runs (cell with vacuum): 71 s (14 atoms, 60 k-points, 5 steps) and 98 s (84 atoms, 12 k-points, 6 steps) on 16 vCPUs.", "r²SCAN single point, 4 runs: from 38 s (14 atoms, 135 k-points, cell with vacuum) to 71 s (14 atoms, 900 k-points) on 16 vCPUs, summing to 3.9 min.", "Together these used 5.5 vCPU-hours and 6 s of an H100.", "These runs were for 4 cuts of its faces together."]}}